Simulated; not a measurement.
{"formula": "Ag2HfF6", "space_group": "P2_1/c", "property": "band gap", "method": {"name": "HSE06, without phonons or spin–orbit coupling, but for the values that name the coupling", "program": "dft"}, "notes": ["HSE06's band edges were sought on its k-mesh, at points where the ground state's bands lie at or near their edges, and where its own levels pointed to a narrower gap. So a place that symmetry doesn't fix is usually taken from those bands, and is only rough.", "The change that spin–orbit coupling makes to the gap is from HSE06 made self-consistent with it.", "Coordinates of k are in the reciprocal axes of the conventional cell."], "caution": "The crystal's structure or ground state is in some doubt; see the notes after the results.", "structure": {"cell": {"a": 5.906, "b": 6.04, "c": 9.675, "beta": 118.43}, "sites": [["Ag", "4e", 0.322, 0.0718, 0.7688], ["Hf", "2a", 0, 0, 0], ["F", "4e", 0.0385, 0.1036, 0.2067], ["F", "4e", 0.2427, 0.7478, 0.1069], ["F", "4e", 0.3122, 0.1788, 0.04]], "relaxed_in": "r²SCAN", "starting_structure": "a calculated one from the Open Quantum Materials Database"}, "values": {"band_gap_eV": 4.41, "gap_type": "indirect", "valence_top_at": "near k = (0.33, 0, −0.33)", "conduction_bottom_at": "Γ", "least_direct_gap_eV": 4.45, "least_direct_gap_at": "Γ", "band_gap_with_spin_orbit_eV": 4.32, "least_direct_gap_with_spin_orbit_eV": 4.36}, "ground_state": {"method": "r²SCAN", "program": "dft", "energy_above_hull_meV_per_atom": 74, "band_gap_eV": 2.88, "band_gap_with_spin_orbit_eV": 2.79, "magnetic_order": "none"}, "notes_on_the_results": {"notes": ["The remaining notes are on the crystal's structure and ground state.", "The crystal's relaxation moved far from the starting structure.", "The crystal lies 74 meV per atom above another structure of this formula, one built by analogy with a form of K₂HfF₆, in space group C2/c."], "on_the_method": {"known_error": "In our tests on ten ionic halides to which it gave 4 to 6 eV, HSE06 was 1.1 to 2.6 eV narrower than the measured band gap."}}, "run_times": {"this_property": ["HSE06 single point with band energies, 2 runs (18 atoms): 14 s (12 k-points, bands at 1 k-point) and 33 s (36 k-points, bands at 7 k-points) on 16 vCPUs (Intel Xeon).", "HSE06+SOC single point with band energies (18 atoms, 12 k-points, bands at 1 k-point): 47 s on 32 vCPUs (Intel Xeon).", "Together these used 38 vCPU-minutes."]}}